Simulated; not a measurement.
{"formula": "MgPt2AuO6", "space_group": "Cmmm", "property": "Mössbauer parameters", "of": {"nucleus": "197Au"}, "method": {"name": "r²SCAN", "program": "dft", "known_error": "Those of linear gold(I) were 11 to 38% too small, and those of square-planar gold(III) up to 1.9 mm/s off, most of all where the measured one is near zero."}, "notes": ["Spin–orbit coupling is left out, which can move the gradients at and beside Pt and Au. In our tests it moved some heavy elements' by next to nothing, and Bi's in Bi₂Se₃ by over half."], "structure": {"cell": {"a": 7.044, "b": 9.957, "c": 3.315}, "sites": [["Mg", "2a", 0, 0, 0], ["Pt", "4f", 0.25, 0.25, 0.5], ["Au", "2b", 0.5, 0, 0], ["O", "4j", 0, 0.1463, 0.5], ["O", "8p", 0.213, 0.3693, 0]], "relaxed_in": "r²SCAN", "starting_structure": "a calculated one, made by putting other elements into a structure from the Materials Project or the Crystallography Open Database and relaxing it with the learned potential PET-OMat"}, "values": {"sites": {"Au": {"isomer_shift_mm_per_s": null, "quadrupole_splitting_mm_per_s": 3.54, "Vzz_1e21_V_per_m2": 33.0, "asymmetry": 0.26, "Vzz_axis": "along c"}}}, "ground_state": {"method": "r²SCAN", "program": "dft", "energy_above_hull_meV_per_atom": 63, "magnetic_order": "none"}, "notes_on_the_results": {"notes": ["The parameters are for atoms at rest. Velocities are for the γ ray of 77.3 keV. The splitting has the sign of eQVzz, for the ground level's tabulated quadrupole moment Q of +547 mb (Stone, IAEA, INDC(NDS)-0833, 2021).", "At Au the isomer shift comes out as +1.62 mm/s.", "By Löwdin's projections in the DFT code, Au's d orbitals hold 9.04 electrons, and dxy + dx²−y² − (dxz + dyz)/2 − dz² is −0.58, with z along the axis of Vzz. These counts move charge from anions to cations, so they compare only between sites with like neighbours, and to about 0.03 electron. A positive imbalance makes Vzz more positive, but uneven p orbitals, which aren't counted, often outweigh it.", "The isomer shift is against a source in Pt, from the density at the nucleus by a straight line that is fitted to the measured shifts of 12 sites. It misses those by nearly a fifth of their range, so the shift isn't given as a value."]}, "run_times": {"this_property": ["r²SCAN single point with electric field gradients (10 atoms, 3,456 k-points): 93 s on 4 vCPUs (Intel Xeon).", "r²SCAN single point with electric field gradients on a coarser k-mesh as a check (10 atoms, 1,620 k-points): 23 s on 4 vCPUs (Intel Xeon).", "r²SCAN single point (10 atoms, 768 k-points): 33 s on 4 vCPUs (AMD EPYC).", "Together these used 9.9 vCPU-minutes."]}}